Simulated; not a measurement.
{"formula": "Ba2InBiAs", "space_group": "P2_1/m", "property": "plasma frequency and Fermi velocity", "method": {"name": "r²SCAN+rVV10", "program": "The DFT code and BoltzTraP2 26.3.1", "known_error": "In our tests on 28 metals, its plasma frequencies missed the measured ones by 13% in the median and were mostly too high, most of all in the magnets Fe and FeSn, at 1.7 and 2.6 times the measured."}, "notes": ["BoltzTraP2 interpolated the bands from 413 irreducible k-points. The sums over the Fermi surface are at 300 K, without spin–orbit coupling. The plasma frequency is Drude's, unscreened. All electrons are taken to have one mean free path λ, which isn't calculated. Correlations that make electrons heavier are left out.", "These are the figures of the magnetic order that is given, and can change much with that order."], "caution": "The crystal's structure or ground state is in some doubt; see the notes after the results.", "structure": {"cell": {"a": 8.068, "b": 4.745, "c": 10.542, "beta": 107.56}, "sites": [["Ba", "2e", 0.208, 0.25, 0.3965], ["Ba", "2e", 0.2295, 0.25, 0.9791], ["In", "2e", 0.5049, 0.25, 0.7752], ["Bi", "2e", 0.7142, 0.25, 0.3158], ["As", "2e", 0.8357, 0.25, 0.8159]], "relaxed_in": "r²SCAN+rVV10", "starting_structure": "a calculated one from the Alexandria database"}, "values": {"plasma_frequency_eV": 1.8, "rms_fermi_velocity_1e5_m_per_s": 3.29, "resistivity_times_mean_free_path_1e-16_ohm_m2": 53.0, "lowest_plasma_frequency_eV": 0.67, "highest_plasma_frequency_eV": 2.43, "resistivity_times_mean_free_path_along_best_axis_1e-16_ohm_m2": 31.0, "resistivity_times_mean_free_path_along_worst_axis_1e-16_ohm_m2": 288, "spin_polarisation_of_current_percent": -15}, "ground_state": {"method": "r²SCAN+rVV10", "program": "dft", "energy_above_hull_meV_per_atom": 99, "magnetic_order": "ferromagnetic", "kind_of_order_is_decided_in_this_method": false}, "notes_on_the_results": {"notes": ["The plasma frequency is 2.43 eV along b, 1.84 at 4° from a and 0.67 at 4° from the normal to the ab plane, with a root mean square of 1.80.", "The resistivity times λ is 31.0 × 10⁻¹⁶ Ω m² along b, 47.8 at 4° from a and 288 at 4° from the normal to the ab plane, with a harmonic mean of 53.0.", "The mean plasma frequency is 1.18 eV for the majority spin and 1.36 eV for the minority spin, which add in squares. In these sums the two spins have 0.21 and 0.23 states per eV and atom, with root-mean-square velocities of 3.08 and 3.48 × 10⁵ m/s. With one relaxation time, the current's spin polarisation is 15%, in favour of the minority spin.", "The remaining notes are on the crystal's structure and ground state.", "The magnetic order is undecided, since no order with opposed spins was tried. DFT often gives a metal weak moments that the real one lacks, so this one's may not be real.", "Spin–orbit coupling takes the ground state's density of states at the Fermi level from 0.44 to 0.55 per eV per atom."]}, "run_times": {"this_property": ["r²SCAN+rVV10 single point with band energies, 5 runs (10 atoms, 240 k-points, spin-polarised): from 34 s (bands at 63 k-points) to 70 s (bands at 320 k-points) on 16 vCPUs (AMD EPYC), summing to 4.5 min.", "BoltzTraP2, band interpolation and Boltzmann transport, 3 runs (10 atoms): from 2 s (5 bands, 63 irreducible k-points) to 3 s (6 bands, 413 irreducible k-points) on 4 vCPUs (Intel Xeon), summing to 7 s.", "Together these used 72 vCPU-minutes."]}}